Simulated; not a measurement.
{"formula": "Cs6CaCl8", "space_group": "R-3", "property": "relaxed structure and formation energy", "method": {"name": "r²SCAN+rVV10", "program": "dft"}, "notes": ["A learned potential took the relaxation's first steps, and DFT finished it. No distortion of lower symmetry was looked for, except any that an order of spins or orbitals brings, so the crystal may be unstable against one.", "The hull is built from a list of measured and predicted phases of these elements, in the same method. Most of those were relaxed by a learned potential and then loosely by DFT, which in a few left the potential's cell as it was.", "A label such as Cl1 counts that element's sites, in the structure's order.", "The formation energy is relative to bcc Cs, fcc Ca and Cl₂ molecules.", "Our list of phases has no other structure of this formula, so none was compared.", "The gap of a halide in r²SCAN+rVV10 is typically 25 to 35% too narrow, by our tests."], "structure": {"cell": {"a": 9.832, "c": 19.761}, "sites": [["Cs", "18f", 0.0192, 0.4121, 0.9156], ["Ca", "3a", 0, 0, 0], ["Cl", "6c", 0, 0, 0.3461], ["Cl", "18f", 0.0084, 0.2363, 0.078]], "relaxed_in": "r²SCAN+rVV10", "before_relaxation": {"source": "a calculated one from the Alexandria database", "space_group": "R-3", "cell": {"a": 10.123, "c": 20.178}, "sites": [["Cs", "18f", 0.0207, 0.4058, 0.9171], ["Ca", "3a", 0, 0, 0], ["Cl", "6c", 0, 0, 0.344], ["Cl", "18f", 0.0104, 0.2329, 0.0785]]}}, "values": {"formation_energy_eV_per_atom": -2.419, "energy_above_hull_meV_per_atom": 38, "cohesive_energy_eV_per_atom": 3.58, "band_gap_eV": 5.34, "gap_is_direct": false, "least_direct_gap_eV": 5.39, "density_g_per_cm3": 3.38, "volume_Å3_per_atom": 36.76, "magnetic_order": "none", "dimensions_of_bonding": 3, "is_polar": false, "nearest_neighbours_Å": {"Ca–Cl": 2.75, "Cs–Cl": 3.42}, "neighbours": {"Cs": "7 Cl at 3.42 to 3.62 Å", "Ca": "6 Cl at 2.75 Å [CaCl₆ octahedron]", "Cl1": "6 Cs (3 at 3.43 and 3 at 3.45 Å)", "Cl2": "1 Ca at 2.75 Å and 5 Cs at 3.42 to 3.62 Å"}, "shortest_distances_of_other_pairs_Å": {"Cs–Cs": 3.86}, "lowest_mixture_of_other_formulas": [{"formula": "CsCl", "space_group": "Pm-3m", "share_of_atoms": 0.667, "formation_energy_eV_per_atom": -2.341, "structure_is_from": "the Materials Project"}, {"formula": "CsCaCl3", "space_group": "Pm-3m", "share_of_atoms": 0.333, "formation_energy_eV_per_atom": -2.691, "structure_is_from": "the Materials Project"}], "energy_above_that_mixture_meV_per_atom": 38}, "notes_on_the_results": {"notes": ["The relaxed crystal is itself among the listed phases, one from Alexandria.", "No moments survive from a start with parallel spins.", "The band gap is indirect, from the zone-boundary point k = (0, 0, 1.5) to Γ. The least direct gap lies at Γ. Here k is in the reciprocal axes of the conventional cell."], "on_the_method": {"known_error": "On compounds with a large volume per atom in our tests, it missed measured formation enthalpies by 0.06 eV per atom and volumes by 1.7% on average. Its competing phases and elements may have used any of our builds. Put on one zero, their energies agreed within 0.13 meV per atom in nine of ten, but about one magnetic run in fifty ended in another state."}}, "run_times": {"relaxation_and_ground_state": ["The learned potential PET-MAD, first guess at the structure, which DFT may not use (15 atoms): 10 s on 4 vCPUs (AMD EPYC).", "r²SCAN+rVV10 single point (15 atoms, 3×3×3 k-mesh, spin-polarised): 9 s on 16 vCPUs (AMD EPYC).", "r²SCAN+rVV10 relaxation, 2 runs (15 atoms): 5 s (80 k-points, 2 steps) and 7 s (3×3×3 k-mesh, 5 steps) on 16 vCPUs (AMD EPYC).", "r²SCAN+rVV10 single point with band energies, 2 runs (15 atoms, 3×3×3 k-mesh): 6 s (bands at 13 k-points) and 8 s (bands at 43 k-points) on 16 vCPUs (AMD EPYC).", "Together these used 10 vCPU-minutes."]}}